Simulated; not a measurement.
{"formula": "Ca6SnO8", "space_group": "Fm-3m", "property": "refractive index and optical absorption", "method": {"name": "r²SCAN by independent particles, moved to HSE06's gap, without excitons, local fields, phonons or spin–orbit coupling", "program": "dft", "known_error": "In our tests on 54 crystals with direct gaps over 1.2 eV, it missed the refractive index measured below the gap by 3% on average, while Abbe numbers were about a quarter too high, and absorption near the edge was often only half the measured."}, "notes": ["The remaining notes are on the crystal's structure and ground state.", "The gap in r²SCAN is typically 20 to 30% too narrow, by our tests."], "values": {"refractive_index_at_long_wavelengths": 1.79, "electronic_permittivity": 3.22, "refractive_index_at_589_nm": 1.82, "abbe_number": 42, "onset_of_direct_absorption_at_1_per_μm_eV": 4.94, "onset_above_band_gap_eV": 0.03, "onset_of_direct_absorption_at_10_per_μm_eV": 6.17, "direct_absorption_at_589_nm_per_μm": 0, "efficiency_of_an_ideal_solar_cell_0.5_μm_thick_by_direct_absorption_percent": 0.0}, "structure": {"cell": {"a": 9.522}, "sites": [["Ca", "24d", 0, 0.25, 0.25], ["Sn", "4a", 0, 0, 0], ["O", "8c", 0.25, 0.25, 0.25], ["O", "24e", 0.2208, 0, 0]], "relaxed_in": "r²SCAN", "starting_structure": "a calculated one, made by putting other elements into a structure from the Materials Project or the Crystallography Open Database and relaxing it with the learned potential PET-OMat"}, "ground_state": {"method": "r²SCAN", "program": "dft", "energy_above_hull_meV_per_atom": 14, "magnetic_order": "none"}, "notes_on_the_results": {"notes": ["Every transition is moved up by 1.03 eV, which makes the least direct gap 4.92 eV, as in HSE06. That is also its band gap, to within 0.02 eV.", "The transition across r²SCAN's least direct gap, at Γ, is allowed: its Kane energy 2|p|²/m is 3.8 eV, as a mean over polarisations. That is summed over the 3 transitions within about 0.03 eV of the lowest.", "Up to 12 eV, the mean ε₂, smoothed, has peaks of 2.4 at 7.1 eV, 4.7 at 10.0 eV and 5.2 at 11.0 eV.", "The onsets share the error of HSE06's gap. In our tests on crystals other than halides to which it gave 4 to 6 eV, HSE06 missed 14 measured band gaps by 0.4 eV on average, nearly always too narrow, and 28 edges of absorption by as much, either way."]}, "run_times": {"this_property": ["HSE06 single point with band energies (15 atoms, 3×3×3 k-mesh, bands at 1 k-point): 10 s on 16 vCPUs (AMD EPYC).", "r²SCAN single point with independent-particle optics, 2 runs (15 atoms, 5×5×5 k-mesh): 18 s (1 k-point for the optics, 57 empty bands) and 34 s (77 empty bands) on 4 vCPUs.", "Together these used 6.1 vCPU-minutes."]}}